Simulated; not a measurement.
{"formula": "BaFe2Nb2(PO4)6", "space_group": "P2_1/c", "property": "altermagnetism and spin splitting", "method": {"name": "r²SCAN+U (U = 2.5 eV on Fe)", "program": "dft", "known_error": "Its classing of a given order agreed with a second analysis for all 137 antiferromagnets in our tests, and r²SCAN overstated the largest splitting by 40% in the one metal that we set against photoemission (Yang et al., arXiv:2405.12575)."}, "notes": ["These values belong to the calculated collinear order, which may well not be the real one, and another order would have others.", "The remaining notes are on the crystal's structure and ground state.", "In our tests on oxides, the gap in r²SCAN with a U missed measured ones by 0.5 eV on average, and was about as often too wide as too narrow.", "r²SCAN+U can choose the wrong magnetic order, or give one to a crystal that really has none."], "caution": "Some of these results are doubtful; see the notes after them.", "structure": {"cell": {"a": 12.521, "b": 8.512, "c": 9.21, "beta": 95.4}, "sites": [["Ba", "2a", 0, 0, 0], ["Fe", "4e", 0.1483, 0.0009, 0.6908], ["Nb", "4e", 0.3521, 0.5009, 0.7861], ["P", "4e", 0.1063, 0.1465, 0.3551], ["P", "4e", 0.2426, 0.7172, 0.4952], ["P", "4e", 0.3895, 0.1387, 0.634], ["O", "4e", 0.0058, 0.0647, 0.286], ["O", "4e", 0.1072, 0.18, 0.8159], ["O", "4e", 0.1169, 0.1358, 0.5204], ["O", "4e", 0.1608, 0.6935, 0.0752], ["O", "4e", 0.1833, 0.6033, 0.3908], ["O", "4e", 0.2016, 0.0651, 0.2855], ["O", "4e", 0.3031, 0.0471, 0.698], ["O", "4e", 0.317, 0.6239, 0.611], ["O", "4e", 0.3173, 0.6756, 0.9159], ["O", "4e", 0.3846, 0.128, 0.4671], ["O", "4e", 0.3857, 0.1848, 0.1733], ["O", "4e", 0.5, 0.0756, 0.6976]], "relaxed_in": "r²SCAN+U (U = 2.5 eV on Fe)", "starting_structure": "a calculated one from the Materials Project"}, "values": {"is_altermagnet": true, "largest_spin_moment_within_a_sphere_μB": 4.07, "wave_type": "d", "mean_splitting_in_the_top_1_eV_of_filled_states_eV": 0.012, "mean_splitting_in_the_bottom_1_eV_of_empty_states_eV": 0.006, "largest_splitting_in_those_filled_states_eV": 0.081, "is_clearly_below_other_sorts_of_order": false, "best_other_order_less_best_altermagnet_meV_per_magnetic_atom": 0.0}, "ground_state": {"method": "r²SCAN+U", "program": "dft", "energy_above_hull_meV_per_atom": 0, "magnetic_order": "antiferromagnetic"}, "notes_on_the_results": {"notes": ["In the calculated order, spins are parallel out to 4.87 Å, and opposed in all of the Fe–Fe pairs at 5.82 Å and in all at 6.26 Å. The real crystal's pattern can be another.", "It is an altermagnet, of d-wave type. No translation or inversion takes one spin's atoms to the other's, but a twofold screw rotation does. So the two spins' bands are split, with a sign that changes across two surfaces through Γ. Of the orders that were searched, the best that isn't an altermagnet lies within 0.5 meV per Fe of it, which is too close to rank. That compares the best order of each sort on the structure and k-points of the search's rougher runs, and so leaves out what each gains by relaxing. The two oppose about the same shares of the near pairs of spins, so a list of orders by those shares may show them as one. An order that alternates from cell to cell is no altermagnet. For each of the 7 distinct ways to double the cell, the one that is most like this order was also run, with no atom moved from this order's own relaxed structure. The lowest of those, which alternates across the (100) planes, lies within 0.5 meV per Fe of it, which is too close to rank. The energy that is given for the best other order counts the lowest of the doubled cells too.", "The splittings leave out spin–orbit coupling, and are between each band and the same band of the other spin at its k-point. A mean splitting is over a mesh of 251 k-points that is skewed to keep off the planes where symmetry allows no splitting. The largest splitting found in the top 1 eV of the filled states is 0.081 eV, between −0.41 and −0.33 eV from the valence top, at a point near k = (0.17, 0.25, −0.31). Bands are paired in order of energy, which understates a splitting where they cross. Here k is in the reciprocal axes of the conventional cell."]}, "run_times": {"this_property": ["r²SCAN+U single point with band energies (70 atoms, 48 k-points, bands at 125 k-points, spin-polarised): 4.2 min on 16 vCPUs (AMD EPYC).", "r²SCAN+U single point, 8 runs (spin-polarised): from 65 s (70 atoms, 32 k-points) to 3.4 min (140 atoms, 16 k-points) on 16 vCPUs (AMD EPYC), summing to 20 min.", "Together these used 6.4 vCPU-hours."]}}